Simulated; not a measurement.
{"property": "charge levels of a point defect", "host": "wurtzite GaN", "formula": "GaN", "space_group": "P6_3mc", "defect": "an interstitial F", "symbol": "F_i", "method": "The defects' values and the gaps are calculated by DFT, and not measured. The main ones are the hybrid HSE06's, with r²SCAN's beside them where those were obtained. The program is the DFT code, a plane-wave PAW code, at 420 eV, with one mean-value k-point in each supercell. In every functional the cell is held at r²SCAN's lattice, and the host's sites and the distances between them are r²SCAN's. At each charge r²SCAN relaxed many starts in the small cell (sites, bonds made or broken, spins and random moves), and the best of those in the main cell. HSE06 then relaxed the best few at the charges that might be stable, with further starts where a carrier might settle on one atom. Charged cells have Kumagai and Oba's correction (Phys. Rev. B 89, 195205), by our own code, with the static permittivity. Band edges are the perfect crystal's in the same functional, a hybrid's from a coarse mesh plus r²SCAN's change to a fine one, and they aren't shifted to the measured gap. As a check of the size, r²SCAN's lowest structures were relaxed again in the large cell. There is no spin–orbit coupling, dispersion term or vibrational energy. Each run's spin is collinear and fixed. Open shells with no net spin were tried only on dangling bonds in a covalent crystal, or where some moments had turned over by themselves. Holes on separate anions were mostly tried only with parallel spins, so their net spin is undecided.", "known_error": "Against 60 measured levels of pairs, most of them in Si and none a deep one in an oxide, this method's HSE06 missed by 0.09 eV on average and by at most 0.42, so close levels or spins may be in the wrong order, and 14 of the 60 came out metastable or at or beyond a band's edge. Against 18 measured binding energies HSE06 missed by 0.21 eV on average and by at most 0.74, nearly always binding too strongly. Other functionals' values weren't checked against measurements. Levels in wide-gap oxides and nitrides are probably less sure, since they move with the share of exact exchange. The large cell moved about 95% of r²SCAN's levels and bindings by 0.09 eV or less, though it tends to move a layered host's further. Searching 61 defects again, with three times the random moves, found a lower state in HSE06 for 5 of them, by 0.2 to 0.5 eV, and at 7 of 183 stable charges.", "definitions": "Each charge has the lowest sites, shape and spin that were found for it, so a level may join states on unlike sites. Levels are thermodynamic. Stable charges, structures and unlabelled values are HSE06's. A level at or just beyond an edge is of a localised state, and may lie inside the real gap, above all where HSE06's is too narrow. Another functional's values are for the same charges, from its own valence band, and may lie outside its own gap. They're left out where no such state was obtained in it, or its lowest isn't counted. A state isn't counted if a carrier has over 30% of its weight spread on the far half of the atoms, so shallow, hydrogen-like levels are missing, and such a donor or acceptor shows as charged across the gap. Nor is one in which the host breaks down at an extreme charge, by joining its anions with more holes than the parts bring or by further atoms leaving their sites, though most that have a milder charge's shape do count, as do most pairs with v_O at +2. Such states weren't searched in full. A state's energy is its cell's less the perfect cell's, with its electrons exchanged at the valence band's top and no reservoir for its atoms. Its nearest atoms are in Å from its middle. An atom's moment is the spin in its share of the cell, which can be a neighbour's dangling bond's. A small v is a vacancy.", "band_gap_eV": {"HSE06": 3.2, "r2SCAN": 2.35}, "stable_charges_in_HSE06": [1, -1], "charge_transition_levels": [{"transition": "(+1/-1)", "above_valence_band_eV": {"HSE06": 0.73, "r2SCAN": 0.1, "r2SCAN_in_the_large_cell": 0.1}, "below_conduction_band_in_HSE06_eV": 2.47}], "levels_of_metastable_charges_between": [{"transition": "(+1/0)", "above_valence_band_eV": {"HSE06": 0.78, "r2SCAN": 0.05, "r2SCAN_in_the_large_cell": 0.05}, "below_conduction_band_in_HSE06_eV": 2.42}, {"transition": "(0/-1)", "above_valence_band_eV": {"HSE06": 0.67, "r2SCAN": 0.16, "r2SCAN_in_the_large_cell": 0.14}, "below_conduction_band_in_HSE06_eV": 2.52}], "states": [{"method": "HSE06", "charge": 1, "stable_for_fermi_levels_eV": [0.0, 0.73], "net_spin_μB": 0, "structure": "One F lies 0.98 Å from a 4-fold site of N, with 1 N at 1.47 Å and 1 Ga at 1.93 Å. Of the host's other atoms, these have drawn apart: Ga–N from 1.95 to 3.25 Å.", "energy_eV": {"HSE06": -804.585}, "of_which_Kumagai_Oba_correction_eV": 0.207, "nearest_atoms": ["F 0.00 0.00 0.00", "N -0.42 -0.21 1.39", "Ga -0.44 -0.22 -1.86", "Ga 1.28 -1.21 1.67", "Ga -0.44 1.76 1.66", "N 1.21 -1.17 -1.89", "N -0.44 1.68 -1.88"], "next_state_found": {"method": "HSE06", "higher_by_eV": {"HSE06": 0.15}, "net_spin_μB": 0, "structure": "One F lies 0.95 Å from a 4-fold site of N, with 1 N at 1.49 Å and 1 Ga at 1.89 Å. Of the host's other atoms, these have drawn apart: N–Ga from 1.95 to 3.19 Å."}}, {"method": "HSE06", "charge": 0, "stable_for_fermi_levels_eV": null, "net_spin_μB": 1, "structure": "One F lies between the sites, with 5 Ga at 1.86 to 2.42 Å and 1 N at 2.14 Å. Of the host's other atoms, these have drawn apart: Ga–N from 1.95 to 3.03 Å. Its largest moments, in μB, are 0.80 on N.", "energy_eV": {"HSE06": -803.803}, "of_which_Kumagai_Oba_correction_eV": 0}, {"method": "HSE06", "charge": -1, "stable_for_fermi_levels_eV": [0.73, 3.2], "net_spin_μB": 0, "structure": "One F lies between the sites, with 6 Ga at 1.97 to 2.57 Å and 6 N at 2.31 to 2.42 Å.", "energy_eV": {"HSE06": -803.13}, "of_which_Kumagai_Oba_correction_eV": 0.117, "nearest_atoms": ["F 0.00 0.00 0.00", "Ga -1.57 -0.91 -0.77", "Ga 0.00 1.82 -0.77", "Ga 1.57 -0.91 -0.77", "N 1.68 -0.97 1.24", "N -1.69 -0.97 1.24", "N 0.00 1.95 1.24", "N -1.66 0.96 -1.48", "N 1.66 0.96 -1.48", "N 0.00 -1.91 -1.49", "Ga 0.00 -1.82 1.80", "Ga 1.58 0.91 1.80", "Ga -1.58 0.91 1.80"]}], "search": {"charges_tried": [-3, -2, -1, 0, 1, 2, 3], "r2SCAN_relaxations_in_the_small_cell": 479, "r2SCAN_relaxations_in_the_main_cell": 29, "HSE06_relaxations": 15}, "host_crystal": {"lattice": "relaxed in r²SCAN", "primitive_cell_Å": ["3.1830 0.0000 0.0000", "-1.5915 2.7566 0.0000", "0.0000 0.0000 5.1833"], "atoms_Å": ["Ga 0.0000 1.8377 0.0001", "Ga 1.5915 0.9189 2.5917", "N 0.0000 1.8377 1.9530", "N 1.5915 0.9189 4.5447"], "static_permittivity_in_r2SCAN_xx_yy_zz": [9.6, 9.6, 10.6], "supercells": {"small": {"atoms": 72, "nearest_image_Å": 9.9}, "main": {"atoms": 156, "nearest_image_Å": 12.6, "matrix": [[3, -1, 1], [-2, -3, 2], [1, -2, -2]], "k_point": [0.23, 0.27, 0.25]}, "large": {"atoms": 312, "nearest_image_Å": 16.4}}}, "notes_on_the_results": {"notes_with_values_in_HSE06_unless_they_name_another_method": ["In r²SCAN, at some Fermi levels, the atoms of F_i are lower as another defect of charge +2, which isn't counted. There: One N lies between the sites, with 1 N at 1.38 Å and 2 Ga at 1.82 to 2.11 Å. One F lies 0.53 Å from a 4-fold site of N, with 4 Ga at 2.00 to 2.55 Å and 1 N at 2.40 Å. Those two atoms are 2.40 Å apart. Of the host's other atoms, these have drawn apart: N–Ga from 1.95 to 2.65 Å. Its largest moments, in μB, are 0.63 on N and 0.22 on N."]}, "run_times": ["search of many r²SCAN relaxations, four at a time, in the small cell, 7 runs (73 atoms): 587 to 1,677 s each on 16 vCPUs (AMD EPYC).", "r²SCAN relaxation, in the main cell, 30 runs: 49 to 341 s each on 8 vCPUs (AMD EPYC).", "HSE06 band edges, in the primitive cell (4 atoms): 11 s on 32 vCPUs (AMD EPYC).", "r²SCAN band edges, in the primitive cell, 2 runs (4 atoms): 6 to 9 s each on 32 vCPUs (AMD EPYC).", "HSE06 relaxation, in the main cell, 16 runs: 6 to 25 s each on one H100.", "r²SCAN relaxation, in the large cell: 58 s on 32 vCPUs (AMD EPYC).", "r²SCAN relaxation, in the large cell, 3 runs: 6 to 10 s each on one H100."]}